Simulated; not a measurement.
{"formula": "C4H16Mn2N2O14P2", "space_group": "P2_1/c", "property": "band gap", "method": {"name": "HSE06, without phonons or spin–orbit coupling", "program": "dft", "known_error": "In our tests on eight chalcogenides of divalent manganese, HSE06 missed the measured gap by 0.3 eV on average, and was about 1 eV too narrow in the one oxide."}, "notes": ["Whether the gap is direct is judged in the zone of the magnetic cell, which is twice as large as the crystal's primitive cell and folds its bands.", "Excitations within a partly filled d shell can absorb light far below this gap.", "The remaining notes are on the crystal's structure and ground state.", "r²SCAN+U+rVV10 can choose the wrong magnetic order, or give one to a crystal that really has none."], "values": {"band_gap_eV": 3.76, "gap_type": "direct", "least_direct_gap_eV": 3.76, "sizes_of_the_largest_moments_within_atomic_spheres_μB": {"Mn": 4.23}}, "structure": {"cell": {"a": 5.314, "b": 8.83, "c": 15.43, "beta": 102.1}, "sites": [["N", "4e", 0.0532, 0.073, 0.1166], ["H", "4e", -0.0007, 0.1839, 0.1022], ["H", "4e", 0.0898, 0.516, 0.3585], ["H", "4e", 0.1638, 0.6217, 0.5573], ["H", "4e", 0.208, 0.079, 0.1705], ["H", "4e", 0.281, 0.0525, 0.0221], ["H", "4e", 0.3392, 0.656, 0.8777], ["H", "4e", 0.4307, 0.1816, 0.4493], ["H", "4e", 0.3661, 0.7325, 0.7922], ["Mn", "4e", 0.2987, 0.5027, 0.1823], ["C", "4e", 0.0948, 0.5566, 0.9865], ["C", "4e", 0.1151, 0.5043, 0.5386], ["P", "4e", 0.1893, 0.2345, 0.3212], ["O", "4e", 0.0398, 0.608, 0.9087], ["O", "4e", 0.098, 0.7032, 0.2068], ["O", "4e", 0.2549, 0.1019, 0.8009], ["O", "4e", 0.2899, 0.5894, 0.0439], ["O", "4e", 0.254, 0.2191, 0.4272], ["O", "4e", 0.3502, 0.1199, 0.2827], ["O", "4e", 0.4712, 0.6965, 0.8484]], "relaxed_in": "r²SCAN+U+rVV10 (U = 1.7 eV on Mn)", "starting_structure": "a measured one from the Crystallography Open Database"}, "ground_state": {"method": "r²SCAN+U+rVV10", "program": "dft", "energy_above_hull_meV_per_atom": 56, "band_gap_eV": 2.55, "magnetic_order": "antiferromagnetic"}, "run_times": {"this_property": ["HSE06 single point with band energies (160 atoms, 4 k-points, bands at 1 k-point, spin-polarised): 1.8 min on 32 vCPUs (AMD EPYC)."]}}